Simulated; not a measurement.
{"formula": "Cs2BeHfSe4", "space_group": "Fddd", "property": "orbital make-up of the electronic states", "method": {"name": "r²SCAN+rVV10, with Löwdin's projections of the states", "program": "our DFT code", "known_error": "In our tests on 61 crystals, our DFT code and VASP agreed within 0.05 eV on a centre and 1 point on a share nine times in ten, but another choice of orbitals often changes a share by 10 to 60% of itself, and typically moves a centre by 0.1 eV, or by 0.3 for an early metal's d and 0.7 for a metal's p."}, "notes": ["Our DFT code projects the states on free atoms' orbitals, made orthogonal by Löwdin's method, and our own script averages over energy, so counts and shares are approximate.", "A shell's centre is the mean energy of the middle 80% of its filled states, over all its element's atoms, and its marks are the means around their 10% and 90% points. Its count includes its share of the bonds, so a formally empty shell has one too.", "Energies are from the valence-band top, and states are counted down to −17 eV. A shell may have gaps between its marks, so its centre is a mean and needn't be a level. Weight in a distant band can pull a mark far out, and the centre too.", "The shares of the highest filled and the lowest empty state are means over any states that are degenerate with them. Those within 0.3 eV can differ, since a flatter band nearby can outweigh that state.", "The rest of the states lies in shells that aren't named, such as most elements' outer s, or in no orbital, as between the atoms. Most metals' empty p shells aren't projected on, so their neighbours' counts and shares take in part of that weight.", "The empty d shell of Cs isn't projected on, so the other atoms' shares take in part of that weight.", "These states are calculated without spin–orbit coupling, which would split Cs 5p, Hf 5d and Se 4p.", "The remaining notes are on the crystal's structure and ground state.", "The gap in r²SCAN+rVV10 is typically 20 to 30% too narrow, by our tests."], "values": {"filled_shells": {"Cs 5p": {"electrons_per_atom": 6.0, "centre_eV": -7.98, "lower_mark_eV": -8.1, "upper_mark_eV": -7.9}, "Hf 5d": {"electrons_per_atom": 2.8, "centre_eV": null, "lower_mark_eV": null, "upper_mark_eV": -1.2}, "Se 4p": {"electrons_per_atom": 4.7, "centre_eV": -1.67, "lower_mark_eV": -3.3, "upper_mark_eV": -0.5}}, "shares_within_0.3_eV_of_the_valence_band_top_percent": {"Se 4p": 96, "Hf 5d": 1, "the rest": 2}, "shares_within_0.3_eV_of_the_conduction_band_bottom_percent": {"Hf 5d": 49, "Se 4p": 19, "the rest": 31}, "shares_of_the_highest_filled_state_percent": {"Se 4p": 98, "the rest": 2}, "shares_of_the_lowest_empty_state_percent": {"Hf 5d": 40, "Se 4p": 22, "the rest": 37}}, "structure": {"origin_choice": 2, "cell": {"a": 5.88, "b": 14.335, "c": 25.603}, "sites": [["Cs", "16g", 0.125, 0.125, 0.4481], ["Be", "8a", 0.125, 0.125, 0.125], ["Hf", "8b", 0.125, 0.125, 0.625], ["Se", "32h", 0.1007, 0.2819, 0.3229]], "relaxed_in": "r²SCAN+rVV10", "starting_structure": "a calculated one from the Alexandria database"}, "ground_state": {"method": "r²SCAN+rVV10", "program": "our DFT code", "energy_above_hull_meV_per_atom": 53, "magnetic_order": "none"}, "notes_on_the_results": {"notes": ["Part of Hf 5d lies far down, among the s bands, which pull its lower mark down to −9.2 eV, and can pull its centre too, which comes out at −2.37 eV, so neither is given as a value.", "The highest energy at which Cs 5p holds most of the states is −7.81 eV, and the next band begins 3.60 eV above that."]}, "run_times": {"this_property": ["Our DFT code, r²SCAN+rVV10 single point with density of states (16 atoms, 5×5×5 k-mesh, 11×11×11 k-mesh for the density of states): 1.7 min on 16 vCPUs (Intel Xeon)."]}}